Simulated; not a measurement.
{"formula": "CoNi5Ga2", "space_group": "Pbam", "property": "magnetic ground state among collinear orders", "method": {"name": "r²SCAN", "program": "dft", "known_error": "On metals of V to Ni other than oxides and halides in our tests, it told rightly whether a magnet has a net moment or is an antiferromagnet in 82 of 96, made strong magnets' net moments 14% too large on average, and gave moments to 13 of 22 that have no magnetic order. Its competing phases and elements may have used any of our builds. Put on one zero, their energies agreed within 0.13 meV per atom in nine of ten, but about one magnetic run in fifty ended in another state."}, "notes": ["The moments are spins alone, and a site's is that within a sphere whose radius is about 0.4 of its atom's shortest bond.", "A label such as Ni1 counts that element's sites, in the structure's order.", "Moments that are too large can reverse the polarisation's sign, as they do in iron.", "r²SCAN puts the magnetic metals Cr, Fe and Co too low in energy beside many of their compounds, so one that has been made can seem unstable, most of all where that element is among its competing phases.", "In our tests r²SCAN made most magnetic metals' net moments too large, a few by over half. A weak moment can be several times too large, and even a large one may not be real."], "caution": "Some of these results are doubtful; see the notes after them.", "values": {"magnetic_order": "ferromagnetic", "kind_of_order_is_decided_in_this_method": true, "net_moment_μB_per_formula_unit": 3.11, "magnetisation_T": 0.4, "site_moments_μB": {"Co": 1.86, "Ni1": 0.33, "Ni2": 0.27, "Ni3": 0.35}, "spin_polarisation_at_fermi_level_percent": -65, "list_of_orders": [{"order": "parallel spins", "energy_meV_per_magnetic_atom": 0}, {"order": "spins opposed in none of the Co–Co pairs at 3.57 Å, none at 5.01 Å and half at 5.60 Å", "energy_meV_per_magnetic_atom": 33}, {"order": "spins opposed in half of the Co–Co pairs at 3.57 Å, none at 5.01 Å and none at 5.60 Å", "energy_meV_per_magnetic_atom": 58}, {"order": "spins opposed in none of the Co–Co pairs at 3.57 Å, none at 5.01 Å and all at 5.60 Å", "energy_meV_per_magnetic_atom": 90}, {"order": "spins opposed in all of the Co–Co pairs at 3.57 Å, none at 5.01 Å and all at 5.60 Å", "energy_meV_per_magnetic_atom": 100}]}, "structure": {"cell": {"a": 5.006, "b": 10.019, "c": 3.571}, "sites": [["Co", "2a", 0, 0, 0], ["Ni", "2c", 0, 0.5, 0], ["Ni", "4g", -0.0125, 0.2485, 0], ["Ni", "4h", 0.2391, 0.1222, 0.5], ["Ga", "4h", 0.2349, 0.3708, 0.5]], "relaxed_in": "r²SCAN", "starting_structure": "a calculated one from the Alexandria database"}, "ground_state": {"method": "r²SCAN", "program": "dft", "energy_above_hull_meV_per_atom": 35}, "notes_on_the_results": {"notes": ["By their coarse meshes of k-points, the list's energies can be several meV off.", "The polarisation is averaged over about 0.1 eV, and is negative since it favours the minority spin.", "This is the lowest state found from 12 collinear starts. The list's distances and energies, per Co, are from rougher runs with fewer k-points, on the structure relaxed from parallel spins. With the two compared states relaxed and with the full k-points, the best other state of short period (spins opposed in none of the pairs at 3.57 Å, none at 5.01 Å and all at 5.60 Å) lies 79 meV per Co higher. An order that turns over less often, as with two layers up and two down, or unevenly, as with one spin in four, lies closer to parallel spins, at +31 meV per Co with the full k-points, but isn't counted as the best other state. At least one more order whose period is longer than the shortest in its direction lies closer too, and isn't counted either. The list leaves out further states, from +102 up."]}}